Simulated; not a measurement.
{"formula": "CuGaTeSe", "space_group": "Cc", "property": "point defect", "of": {"defect": "F on Se's site"}, "method": {"name": "HSE06 supercell at one k-point, with the atoms held where r²SCAN+rVV10 left them after a search in PBEsol, and corrected for its size", "program": "VASP 6.6.1, with our DFT code for the band gap and the permittivities, and pydefect 0.10.1 for the correction"}, "notes": ["Charges from +1 to −1 were calculated, in a supercell of 48 atoms whose images lie 10.8 Å apart. There, at one mean-value k-point, away from Γ, VASP relaxed eleven defect structures with PBEsol, and then, with r²SCAN+rVV10, the best at each charge that the defect held. A relaxation stops, often at its first step in the second functional, once it is predicted to gain under 4 meV more in the first or 8 meV in the second, and that gain is counted. One that runs out of steps may have up to 50 meV left. The size correction (after Kumagai and Oba) uses a static permittivity of 12.4 to 13.5 by axis.", "Only the nearest neighbours are listed, so longer bonds may be left out.", "The remaining notes are on the crystal's structure and ground state.", "r²SCAN+rVV10 puts Cu's and Ag's filled d levels too high, so such a compound's gap is typically 0.6 to 1.1 eV too narrow, and can close."], "structure": {"cell": {"a": 8.189, "b": 8.187, "c": 7.026, "beta": 125.01}, "sites": [["Cu", "4a", 0, 0.138, 0], ["Ga", "4a", 0.0242, 0.3854, 0.4995], ["Te", "4a", 0.1337, 0.1195, 0.7503], ["Se", "4a", 0.1417, 0.3725, 0.2492]], "relaxed_in": "r²SCAN+rVV10", "starting_structure": "a calculated one from the Open Quantum Materials Database"}, "values": {"host_band_gap_eV": 1.36, "stable_charges": [1, -1], "transition_levels": [{"charges": "+1/-1", "above_valence_band_eV": 0.65, "below_conduction_band_eV": 0.71}]}, "ground_state": {"method": "r²SCAN+rVV10", "program": "our DFT code", "energy_above_hull_meV_per_atom": 14, "magnetic_order": "none"}, "notes_on_the_results": {"notes": ["VASP then ran HSE06 on three of the defect's structures and on the perfect cell, with the atoms held. Those are the states that were stable in r²SCAN or might become so, and the hybrid hasn't tested any other charge. The valence-band top is the perfect cell's highest level, moved by r²SCAN's step from its k-point to the true top, and the gap of 1.4 eV is HSE06's by our DFT code. These values leave out spin–orbit coupling, which narrows the ground state's gap by 0.08 eV.", "As the Fermi level rises through the gap, the defect's charge goes from +1 to −1. (+1/−1) lies 0.65 eV above the valence-band top and 0.71 eV below the conduction-band bottom. It takes more than one electron at once (negative U), and there the charge 0 lies 0.36 eV higher.", "Counting from the valence-band top, the study from r²SCAN+rVV10's energies, in the same gap, has (+1/−1) at 0.59 eV.", "At a charge of +1, it has 2 Ga at 1.99 to 2.02 Å, where Se had 2 Cu at 2.40 Å and 2 Ga at 2.45 Å (of which 2 Cu are now 3.53 to 3.65 Å away), and lies 0.9 Å off the site. At a charge of −1, it has 1 Ga at 1.87 Å and 1 Cu at 2.27 Å, where Se had 2 Cu at 2.40 Å and 2 Ga at 2.45 Å (of which 1 Cu is now 3.24 Å away and 1 Ga is now 2.66 Å away), and lies 1.1 Å off the site, and one Ga atom has moved 1.1 Å towards the defect's site."], "on_the_method": {"known_error": "Twenty donors' levels were 0.13 eV from measured ones on average, but the eight deeper than 0.1 eV were 0.3 off and the worst 1.2."}}, "run_times": {"this_property": ["Our DFT code, r²SCAN single point, 2 runs (8 atoms): 7 s (60 k-points) and 16 s (200 k-points) on 4 vCPUs (AMD EPYC).", "Our DFT code, r²SCAN single point with band energies (8 atoms, 128 k-points, bands at 172 k-points): 19 s on 16 vCPUs (AMD EPYC).", "Our DFT code, r²SCAN single point with band energies (8 atoms, 128 k-points, bands at 5 k-points): 12 s on 4 vCPUs (AMD EPYC).", "Our DFT code, HSE06 single point with band energies (8 atoms, 75 k-points, bands at 2 k-points): 2.0 min on 16 vCPUs (AMD EPYC).", "Our DFT code, r²SCAN single point with band energies (8 atoms, 100 k-points, bands at 4 k-points): 14 s on 4 vCPUs (AMD EPYC).", "Our DFT code, r²SCAN DFPT Γ-point phonons, permittivity and Born charges with their ground state (8 atoms, 200 k-points, further k-points of its own for the field's response): 4.8 min on 16 vCPUs (AMD EPYC).", "pydefect, finite-size charge corrections, 12 runs: 2 to 3 s each on 4 vCPUs, summing to 30 s.", "Its runs, timed or not, include those on the perfect crystal, and the semilocal search for the defect's structures."]}}